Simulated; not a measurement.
{"material": "amorphous SiO₂/largely crystalline HfO₂ with an oxide layer of 75% Li and 25% Pr", "family": "dipole layers between amorphous silica and largely crystalline hafnia", "design": {"dopant": "Pr", "codopant": "Li", "share": 75}, "added_cations_1e14_per_cm2": {"Li": 5.44, "Pr": 1.81}, "method": "Learned potentials made this structure. NEP89 quenched the two films, and PET-MAD relaxed them, and then, with every mass set to 25 u, melted the middle of the stack at 5000 K, held it at 3200 K for 4.5 ps, cooled it to 1400 K in 9 ps and then to 100 K, and relaxed it. r²SCAN in our DFT code at 500 eV (PAW, Γ point, dipole correction) then relaxed it for up to 12 steps, towards 0.12 eV/Å. Atoms tagged 0 stayed where the potentials put them, and those tagged 2 moved as one body. The undoped stacks' and crystalline oxides' values were calculated beforehand in our DFT code, with the same PAW files. A threshold shift is the vacuum step of a blank, which is the same stack with a layer of HfO₂, less this stack's. The learned potential is poor for open 4f shells, so it melted La in place of Pr, and only the DFT relaxation tells the two apart. There Pr is trivalent, with its 4f electrons held in the core, so their levels are left out of the gap.", "check_against_measurements": "This method missed its check: for six elements, differences between mean shifts were 0.32 V off, where 0.25 was allowed and predicting no change gives 0.44. That supports a large change's direction, and not its size. The other quantities are unchecked. No measured shift was compared for Li. No measured shift was compared for Pr.", "limits": "There is no silicon channel, gate metal or fixed charge, and the layer was put at the interface by hand. The potentials have no explicit long-range electrostatics. PET-MAD's energies favour large dipoles more than r²SCAN's do, so it probably exaggerates differences between layers. The slab's free faces can set its gap. The melt's height is fixed by an assumed volume for each oxide, which the added thickness mostly repeats.", "note": "This is one small glass. Its step scatters from glass to glass by 0.6 to 1.2 V, depending on the layer, so only the mean of many is a prediction. A state's shares are as our DFT code divides it among the atoms, and another division would give other shares.", "caution": "Some of these results are doubtful; see the notes after them.", "zero_of_the_shifts": "The blank only adds HfO₂ to HfO₂, which should shift nothing, yet its vacuum step lies 0.26 ± 0.05 V from that of the stack with no layer, for an unknown cause. So the zero of these shifts is unsure by about that much, and those from the blank were mostly more negative than the measured ones.", "threshold_shift_of_all_cells_V": {"mean": -0.906, "standard_error": 0.068, "cells": 128, "mean_from_the_stack_with_no_layer": -0.641}, "r2SCAN": {"vacuum_step_hafnia_less_silica_eV": 0.321, "slab_gap_eV": 3.748, "highest_filled_state_shares": {"Si": 0.0, "O": 0.95, "Hf": 0.04, "Li": 0.0, "Pr": 0.0}, "lowest_empty_state_shares": {"Si": 0.17, "O": 0.6, "Hf": 0.18, "Li": 0.04, "Pr": 0.01}, "threshold_shift_V": -1.865, "largest_force_left_eV_per_angstrom": 0.106, "dopants": {"Li": {"effective_coordination_number": 3.45, "oxygen_bond_angstrom": 1.986, "share_of_its_oxygens_on_Si": 0.58, "share_of_its_oxygens_on_Hf": 0.63}, "Pr": {"effective_coordination_number": 4.62, "oxygen_bond_angstrom": 2.374, "share_of_its_oxygens_on_Si": 0.8, "share_of_its_oxygens_on_Hf": 0.3}}, "Si_O_Si_bridges": 38, "oxygens_on_one_Si": 20, "O_O_bonds": 0}, "structure_from_the_learned_potentials": {"cell_angstrom": [10.5, 10.5, 28.0], "elements": "Si O Si Si Si O O O O Si O O Si O O O O O Si O O Si O O Si Si O Si O Si O O O O Si O O Si O Si O O O Si Si O Si Si Si O Si O O O Si O O O O O O O O Si O O O O O Si O O Hf O Hf O O O O O O Hf O O O Hf Hf O Hf O O Hf Hf Hf O O Hf O Hf O O Hf Hf Hf O Hf O O O Hf O O Hf Hf Hf O O O O O O Hf O O Hf O O O O O O O O O O Hf O O Hf Hf O O O O Li Li O O O Li O Pr Li O O Li Pr Li", "tags": "00001001110001000001110011011001110110111000011011000011100110111100100022121212221221212222211121112112212222112212212112211122222111111211111111111111111111", "positions_angstrom": [[8.664, 9.329, 6.433], [10.185, 8.838, 6.372], [7.684, 6.596, 6.286], [7.259, 2.282, 8.712], [6.976, 8.677, 17.801], [2.057, 10.131, 6.354], [5.978, 1.662, 7.918], [2.868, 5.301, 11.082], [4.148, 7.281, 12.483], [2.844, 2.384, 9.324], [9.453, 3.037, 5.439], [3.985, 9.291, 7.829], [4.941, 5.082, 6.459], [10.35, 0.097, 9.717], [10.035, 4.465, 7.688], [1.264, 8.725, 8.418], [8.048, 9.364, 7.953], [1.68, 3.224, 8.485], [7.469, 8.053, 8.753], [3.641, 2.667, 13.319], [3.623, 7.405, 9.848], [10.018, 3.787, 15.494], [6.226, 5.941, 5.943], [8.746, 0.332, 5.823], [5.298, 4.433, 9.417], [4.038, 6.451, 11.136], [8.416, 2.32, 7.597], [9.308, 1.026, 10.598], [4.243, 3.214, 9.474], [5.539, 1.998, 6.372], [4.389, 0.881, 6.102], [0.774, 6.378, 12.257], [10.1, 7.894, 10.346], [7.708, 1.139, 9.821], [3.386, 0.126, 7.143], [2.476, 2.018, 10.856], [0.424, 4.933, 10.136], [2.026, 5.938, 6.307], [8.773, 0.176, 11.849], [2.305, 2.353, 12.485], [6.848, 3.72, 9.368], [6.88, 1.986, 5.45], [7.811, 8.13, 5.685], [4.512, 8.522, 9.13], [0.859, 4.606, 8.602], [9.642, 2.551, 10.804], [6.264, 0.243, 14.363], [1.22, 8.806, 6.796], [1.36, 5.077, 11.519], [5.315, 5.485, 10.642], [9.922, 4.499, 6.059], [8.8, 5.603, 5.664], [1.813, 5.718, 7.908], [5.887, 7.891, 8.612], [0.254, 7.882, 11.873], [1.29, 3.729, 12.409], [3.3, 8.62, 18.518], [4.932, 5.23, 8.063], [3.539, 5.602, 5.841], [1.443, 8.978, 11.272], [4.974, 9.856, 14.79], [0.9, 5.006, 5.543], [5.011, 9.658, 10.228], [0.572, 9.126, 9.828], [6.244, 10.01, 17.209], [7.614, 8.382, 10.329], [4.967, 3.49, 6.148], [1.839, 7.519, 6.054], [8.653, 4.109, 16.349], [8.409, 1.913, 6.026], [7.998, 6.759, 7.901], [3.024, 1.074, 8.387], [6.027, 5.146, 21.035], [7.138, 3.396, 20.744], [1.681, 8.679, 17.01], [9.86, 10.393, 20.547], [8.311, 5.214, 18.52], [7.469, 1.647, 22.558], [2.994, 10.436, 16.872], [4.66, 1.643, 22.51], [9.859, 3.389, 20.543], [3.362, 10.393, 22.134], [1.453, 1.139, 13.136], [1.89, 10.392, 20.742], [7.14, 10.398, 20.745], [9.543, 7.017, 18.336], [0.775, 1.643, 21.024], [5.673, 5.126, 18.887], [0.777, 8.643, 21.026], [2.218, 8.644, 22.556], [2.217, 1.646, 22.55], [8.614, 3.393, 22.132], [0.776, 5.142, 21.025], [9.543, 3.639, 18.409], [10.423, 7.522, 16.678], [3.422, 5.005, 15.04], [6.027, 8.647, 21.033], [6.19, 4.745, 14.949], [4.113, 6.717, 18.402], [5.751, 3.378, 16.96], [4.611, 10.396, 20.55], [2.118, 4.925, 16.473], [1.879, 1.534, 17.316], [8.614, 10.395, 22.133], [7.471, 5.144, 22.561], [4.466, 3.25, 18.481], [9.912, 1.644, 22.503], [4.661, 5.145, 22.509], [1.889, 6.893, 20.743], [6.024, 1.646, 21.034], [3.154, 4.843, 18.329], [3.247, 1.579, 18.762], [3.363, 6.892, 22.135], [3.36, 3.393, 22.134], [9.691, 0.131, 18.477], [9.857, 6.892, 20.543], [4.66, 8.643, 22.506], [1.713, 8.836, 14.948], [2.218, 5.143, 22.555], [0.595, 1.657, 18.931], [8.609, 1.766, 18.164], [8.616, 6.894, 22.134], [7.47, 8.65, 22.56], [0.487, 3.167, 16.755], [4.7, 3.378, 15.013], [5.2, 6.558, 16.774], [4.609, 6.894, 20.55], [9.912, 5.141, 22.5], [4.609, 3.393, 20.551], [1.89, 3.395, 20.738], [9.912, 8.638, 22.502], [5.721, 1.564, 18.945], [0.485, 8.706, 18.867], [5.808, 8.398, 18.931], [3.172, 2.934, 16.516], [4.477, 10.321, 18.391], [2.504, 6.828, 16.954], [7.139, 6.897, 20.75], [6.737, 5.263, 17.024], [6.805, 10.058, 11.022], [0.341, 0.092, 16.789], [8.404, 9.048, 18.53], [0.442, 5.084, 15.184], [0.346, 5.241, 18.717], [6.865, 1.508, 17.449], [10.158, 2.8, 12.626], [7.794, 10.369, 14.758], [9.593, 2.73, 14.367], [6.066, 1.839, 14.721], [7.559, 3.128, 14.852], [6.083, 0.059, 12.708], [3.294, 9.43, 13.434], [0.272, 7.146, 14.8], [7.6, 7.279, 17.172], [10.041, 8.377, 13.187], [4.839, 6.262, 14.884], [9.978, 10.462, 14.266], [9.05, 4.164, 10.124]]}, "structure_after_r2SCAN": {"cell_angstrom": [10.5, 10.5, 28.0], "elements": "Si O Si Si Si O O O O Si O O Si O O O O O Si O O Si O O Si Si O Si O Si O O O O Si O O Si O Si O O O Si Si O Si Si Si O Si O O O Si O O O O O O O O Si O O O O O Si O O Hf O Hf O O O O O O Hf O O O Hf Hf O Hf O O Hf Hf Hf O O Hf O Hf O O Hf Hf Hf O Hf O O O Hf O O Hf Hf Hf O O O O O O Hf O O Hf O O O O O O O O O O Hf O O Hf Hf O O O O Li Li O O O Li O Pr Li O O Li Pr Li", "tags": "00001001110001000001110011011001110110111000011011000011100110111100100022121212221221212222211121112112212222112212212112211122222111111211111111111111111111", "positions_angstrom": [[8.664, 9.329, 6.433], [10.185, 8.838, 6.372], [7.684, 6.596, 6.286], [7.259, 2.282, 8.712], [6.356, 8.707, 17.37], [2.057, 10.131, 6.354], [5.978, 1.662, 7.918], [2.746, 5.272, 11.02], [3.938, 7.222, 12.463], [2.812, 2.371, 9.305], [9.453, 3.037, 5.439], [3.985, 9.291, 7.829], [4.941, 5.082, 6.459], [10.241, 0.027, 9.573], [10.035, 4.465, 7.688], [1.264, 8.725, 8.418], [8.048, 9.364, 7.953], [1.68, 3.224, 8.485], [7.469, 8.053, 8.753], [3.422, 2.403, 13.101], [3.591, 7.4, 9.812], [9.503, 3.795, 15.098], [6.226, 5.941, 5.943], [8.746, 0.332, 5.823], [5.258, 4.417, 9.424], [3.917, 6.418, 11.098], [8.416, 2.32, 7.597], [9.251, 0.999, 10.452], [4.205, 3.196, 9.506], [5.539, 1.998, 6.372], [4.389, 0.881, 6.102], [0.627, 6.358, 12.192], [9.998, 7.762, 10.124], [7.639, 1.081, 9.756], [3.386, 0.126, 7.143], [2.298, 1.908, 10.745], [0.344, 4.931, 10.097], [2.026, 5.938, 6.307], [8.761, 0.205, 11.744], [2.04, 2.234, 12.337], [6.815, 3.715, 9.366], [6.88, 1.986, 5.45], [7.811, 8.13, 5.685], [4.512, 8.522, 9.13], [0.859, 4.606, 8.602], [9.577, 2.535, 10.541], [5.984, 0.191, 14.269], [1.22, 8.806, 6.796], [1.245, 5.05, 11.495], [5.219, 5.464, 10.653], [9.922, 4.499, 6.059], [8.8, 5.603, 5.664], [1.813, 5.718, 7.908], [5.887, 7.891, 8.612], [-0.056, 7.769, 11.733], [1.126, 3.662, 12.307], [2.657, 8.62, 18.09], [4.932, 5.23, 8.063], [3.539, 5.602, 5.841], [1.151, 8.93, 11.274], [4.687, 9.738, 14.386], [0.9, 5.006, 5.543], [4.954, 9.646, 10.24], [0.442, 9.063, 9.758], [5.616, 10.046, 16.806], [7.582, 8.378, 10.328], [4.967, 3.49, 6.148], [1.839, 7.519, 6.054], [8.143, 4.161, 15.921], [8.409, 1.913, 6.026], [7.998, 6.759, 7.901], [3.024, 1.074, 8.387], [5.341, 5.164, 20.595], [6.453, 3.414, 20.304], [1.068, 8.653, 16.665], [9.174, 10.412, 20.107], [7.666, 5.212, 18.098], [6.783, 1.665, 22.118], [2.423, 10.452, 16.418], [3.974, 1.662, 22.07], [9.173, 3.407, 20.103], [2.677, 10.411, 21.694], [1.091, 1.086, 12.945], [1.205, 10.411, 20.302], [6.454, 10.416, 20.305], [8.897, 7.024, 17.93], [0.089, 1.661, 20.584], [5.019, 5.181, 18.463], [0.091, 8.661, 20.586], [1.533, 8.662, 22.116], [1.532, 1.664, 22.11], [7.929, 3.412, 21.692], [0.091, 5.16, 20.585], [8.936, 3.659, 17.985], [9.814, 7.503, 16.278], [2.959, 4.918, 14.547], [5.342, 8.666, 20.593], [5.737, 4.695, 14.537], [3.513, 6.725, 17.94], [5.191, 3.449, 16.626], [3.925, 10.414, 20.11], [1.63, 4.916, 15.96], [1.287, 1.546, 16.909], [7.928, 10.414, 21.693], [6.785, 5.163, 22.121], [3.828, 3.274, 18.072], [9.227, 1.662, 22.063], [3.975, 5.163, 22.069], [1.203, 6.911, 20.303], [5.339, 1.665, 20.594], [2.525, 4.865, 17.854], [2.591, 1.587, 18.369], [2.677, 6.911, 21.695], [2.675, 3.411, 21.694], [9.028, 0.17, 18.03], [9.172, 6.91, 20.103], [3.975, 8.661, 22.066], [1.097, 8.86, 14.576], [1.532, 5.161, 22.115], [-0.065, 1.675, 18.488], [7.975, 1.798, 17.682], [7.931, 6.912, 21.694], [6.785, 8.668, 22.12], [-0.032, 3.209, 16.353], [4.293, 3.335, 14.722], [4.596, 6.549, 16.298], [3.924, 6.912, 20.11], [9.227, 5.16, 22.06], [3.924, 3.412, 20.111], [1.204, 3.413, 20.298], [9.227, 8.657, 22.062], [5.065, 1.58, 18.487], [-0.158, 8.709, 18.439], [5.164, 8.396, 18.472], [2.644, 2.916, 16.116], [3.849, 10.342, 17.963], [1.926, 6.834, 16.443], [6.453, 6.915, 20.31], [6.154, 5.308, 16.603], [6.75, 10.071, 11.008], [-0.228, 0.082, 16.398], [7.764, 9.07, 18.126], [-0.075, 5.071, 14.713], [-0.308, 5.263, 18.331], [6.218, 1.574, 16.934], [9.971, 2.667, 12.431], [7.456, 10.209, 14.739], [9.112, 2.688, 14.011], [5.715, 1.743, 14.743], [7.129, 3.087, 14.509], [6.093, 0.293, 12.602], [2.855, 9.376, 13.274], [-0.412, 7.019, 14.472], [6.987, 7.309, 16.75], [9.478, 8.187, 12.889], [4.377, 6.244, 14.313], [9.614, 10.305, 14.032], [8.999, 4.205, 9.977]]}, "notes_on_the_results": {"known_limit": "Where our DFT code holds a lanthanide's 4f shell in the core, it uses pslibrary's PAW files with an added f projector. That projector was set by agreement with VASP, so a repeat in VASP isn't wholly independent. "}, "run_times": ["melt and quench of 2 cells with the learned potential PET-MAD, 64 runs (158 atoms): 2,025 to 6,160 s each on 4 vCPUs (AMD EPYC, Intel Xeon).", "r²SCAN relaxation in our DFT code, 128 runs (158 atoms): 114 to 981 s each on 16 vCPUs (AMD EPYC, Intel Xeon).", "HSE06 single point in our DFT code, 4 runs (158 atoms): 711 to 928 s each on 16 vCPUs (Intel Xeon)."]}